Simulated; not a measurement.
{"formula": "Cr2Se3", "space_group": "R-3c", "property": "effective masses", "method": {"name": "r²SCAN without spin–orbit coupling or phonons, as the bare bands' conductivity masses, averaged over each edge's carriers at 300 K", "program": "The DFT code and BoltzTraP2 26.3.1", "known_error": "We have no test on magnets, whose masses depend strongly on the functional."}, "notes": ["A carrier's mass is the harmonic mean over directions.", "The distance to the next band is the least at one k-point, among the states within 0.1 eV of the edge.", "A density-of-states mass is that of one band with both spins which would hold as many carriers.", "The moments are held in their order, which a real crystal may have lost at 300 K. Another order, even of nearly the same energy, can halve or double a heavy mass.", "Coordinates of k are in the reciprocal axes of the conventional cell.", "The remaining notes are on the crystal's structure and ground state.", "r²SCAN can choose the wrong magnetic order, or give one to a crystal that really has none."], "caution": "Some of these results are doubtful; see the notes after them.", "structure": {"cell": {"a": 6.369, "c": 17.116}, "sites": [["Cr", "12c", 0, 0, 0.1542], ["Se", "18e", 0.3078, 0, 0.25]], "relaxed_in": "r²SCAN", "starting_structure": "a calculated one from the Alexandria database"}, "values": {"electron_mass_mₑ": 1.4, "electron_masses_by_direction_mₑ": {"in the ab plane": 1.8, "along c": 0.92}, "electron_density_of_states_mass_mₑ": 2.7, "effective_density_of_conduction_states_at_300_K_per_cm3": 1.1e+20, "conduction_bottom_at": "zone-boundary point k = (0, 0.5, 1)", "distance_to_the_next_conduction_band_of_its_spin_eV": 0.1, "distance_to_the_conduction_bottom_of_the_other_spin_eV": 0.94, "hole_mass_mₑ": 0.4, "hole_masses_by_direction_mₑ": {"in the ab plane": 0.46, "along c": 0.31}, "hole_density_of_states_mass_mₑ": 0.22, "effective_density_of_valence_states_at_300_K_per_cm3": 2.7e+18, "valence_top_at": "Γ", "distance_to_the_next_valence_band_of_its_spin_eV": 0.42, "distance_to_the_valence_top_of_the_other_spin_eV": 0.3}, "ground_state": {"method": "r²SCAN", "program": "dft", "energy_above_hull_meV_per_atom": 17, "magnetic_order": "ferromagnetic"}, "notes_on_the_results": {"notes": ["The gap of these bands, 0.17 eV, is well under HSE06's, 0.48, but HSE06 can overstate the gaps of such compounds, so either may be the nearer.", "The real crystal may be a metal, without these band edges.", "The remaining notes are on the crystal's structure and ground state.", "The crystal lies 17 meV per atom above another structure of this formula, a measured one (COD 1527062) in space group R-3.", "Calculated moments can open a gap as narrow as this crystal's in one that is really a metal, as r²SCAN's do in TaSe₂, though a real gap may also be wider."]}, "run_times": {"this_property": ["r²SCAN single point with band energies, 6 runs (10 atoms, 6×6×6 k-mesh, spin-polarised): from 10 s (bands at 40 k-points) to 33 s (bands at 320 k-points) on 16 vCPUs (AMD EPYC), summing to 2.0 min.", "r²SCAN single point with band energies (10 atoms, 6×6×6 k-mesh, bands at 1 k-point, spin-polarised): 21 s on 4 vCPUs (AMD EPYC).", "BoltzTraP2, band interpolation and Boltzmann transport (10 atoms, 5 bands, 551 irreducible k-points): 33 s on 4 vCPUs (AMD EPYC).", "Together these used 36 vCPU-minutes."]}}